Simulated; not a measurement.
{"formula": "ZrTiAgAu", "space_group": "P4mm", "property": "relaxed structure and formation energy", "method": {"name": "r²SCAN", "program": "our DFT code", "known_error": "On alloys and other crystals with few anions or none in our tests, it missed measured formation enthalpies by 0.05 eV per atom and volumes by 1.5% on average. Its competing phases and elements may have used any of our builds. Put on one zero, their energies agreed within 0.13 meV per atom in nine of ten, but about one magnetic run in fifty ended in another state."}, "notes": ["A learned potential took the relaxation's first steps, and DFT finished it. No distortion of lower symmetry was looked for, except any that an order of spins or orbitals brings, so the crystal may be unstable against one.", "The values with spin–orbit coupling rest on a further run, with no atom moved and the spins started along c. All the others leave it out. In our tests on six compounds, our DFT code and VASP differed by 0.01 eV per atom on average in the coupling's effect on the formation energy.", "The hull is built from a list of measured and predicted phases of these elements, in the same method. Most of those were relaxed by a learned potential and then loosely by DFT, which in a few left the potential's cell as it was.", "In our tests the cohesive energies of 22 transition metals missed by 0.4 eV per atom on average, and a compound carries its elements' errors in proportion.", "The states at the Fermi level are averaged over about 0.1 eV.", "Our list of phases has no other structure of this formula, so none was compared."], "caution": "Some of these results are doubtful; see the notes after them.", "values": {"formation_energy_eV_per_atom": -0.304, "energy_above_hull_meV_per_atom": 45, "cohesive_energy_eV_per_atom": 4.47, "band_gap_eV": 0.0, "states_at_fermi_level_per_eV_per_atom": 0.57, "unenhanced_sommerfeld_coefficient_mJ_per_K2_per_mol_of_atoms": 1.35, "density_g_per_cm3": 9.94, "volume_Å3_per_atom": 18.54, "magnetic_order": "antiferromagnetic", "kind_of_order_is_decided_in_this_method": true, "net_moment_μB_per_formula_unit": 0.0, "formation_energy_with_spin_orbit_eV_per_atom": -0.318, "band_gap_with_spin_orbit_eV": 0.0, "states_at_fermi_level_with_spin_orbit_per_eV_per_atom": 0.55, "dimensions_of_bonding": 3, "is_polar": true, "nearest_neighbours_Å": {"Ti–Ag": 2.81, "Zr–Au": 2.87}, "neighbours": {"Zr": "4 Au at 2.87 Å, 4 Ti at 3.01 Å, 2 Ag at 3.10 and 3.18 Å and 4 Zr at 3.44 Å", "Ti": "4 Ag at 2.81 Å, 2 Au at 2.96 and 3.31 Å, 4 Zr at 3.01 Å and 4 Ti at 3.44 Å", "Ag": "4 Ti at 2.81 Å, 4 Au at 2.89 Å and 2 Zr at 3.10 and 3.18 Å", "Au": "4 Zr at 2.87 Å, 4 Ag at 2.89 Å and 2 Ti at 2.96 and 3.31 Å"}, "shortest_distances_of_other_pairs_Å": {"Ag–Ag": 3.44, "Au–Au": 3.44}, "lowest_mixture_of_other_formulas": [{"formula": "Ti3Au", "space_group": "Pm-3n", "share_of_atoms": 0.333, "formation_energy_eV_per_atom": -0.387, "structure_is_from": "the Materials Project"}, {"formula": "ZrAu", "space_group": "P4/nmm", "share_of_atoms": 0.333, "formation_energy_eV_per_atom": -0.599, "structure_is_by_analogy": true}, {"formula": "ZrAg", "space_group": "P4/nmm", "share_of_atoms": 0.167, "formation_energy_eV_per_atom": -0.123, "structure_is_from": "the Materials Project"}, {"formula": "Ag", "share_of_atoms": 0.167}], "energy_above_that_mixture_meV_per_atom": 45}, "structure": {"cell": {"a": 3.438, "c": 6.272}, "sites": [["Zr", "1a", 0, 0, 0], ["Ti", "1b", 0.5, 0.5, 0.2833], ["Ag", "1a", 0, 0, 0.5065], ["Au", "1b", 0.5, 0.5, 0.7555]], "relaxed_in": "r²SCAN", "before_relaxation": {"source": "a calculated one from the Alexandria database", "space_group": "P4mm", "cell": {"a": 3.445, "c": 6.329}, "sites": [["Zr", "1a", 0, 0, 0], ["Ti", "1b", 0.5, 0.5, 0.2787], ["Ag", "1a", 0, 0, 0.5016], ["Au", "1b", 0.5, 0.5, 0.7536]]}}, "notes_on_the_results": {"notes": ["The formation energy is relative to ω-Zr (lower in r²SCAN than its usual form), ω-Ti (lower in r²SCAN than its usual form), fcc Ag and fcc Au.", "Only some starts reach its moments, and DFT often gives such a metal moments that the real one lacks, so this one's may not be real."]}, "run_times": {"relaxation_and_ground_state": ["The learned potential PET-MAD, first guess at the structure, which DFT may not use (4 atoms): 11 s on 4 vCPUs (Intel Xeon).", "Our DFT code, r²SCAN single point, 14 runs: from 6 s (4 atoms, 432 k-points, light settings) to 48 s (8 atoms, 576 k-points, spin-polarised) on 4 vCPUs (AMD EPYC), summing to 4.2 min.", "Our DFT code, r²SCAN relaxation, 2 runs (4 atoms, 486 k-points): 11 s (4 steps) and 14 s (5 steps) on 4 vCPUs (AMD EPYC).", "Our DFT code, r²SCAN relaxation, 3 runs: from 14 s (4 atoms, 2,744 k-points, 5 steps) to 21 s (8 atoms, 576 k-points, spin-polarised, 4 steps) on 16 vCPUs (AMD EPYC), summing to 52 s.", "Our DFT code, r²SCAN single point with band energies (8 atoms, 576 k-points, bands at 153 k-points, spin-polarised): 28 s on 16 vCPUs (AMD EPYC).", "Our DFT code, r²SCAN single point with density of states (8 atoms, 147 k-points, 1,176-point k-mesh for the density of states, spin-polarised): 20 s on 16 vCPUs (AMD EPYC).", "Our DFT code, r²SCAN+SOC single point with density of states (8 atoms, 147 k-points, 1,176-point k-mesh for the density of states): 27 s on 16 vCPUs (AMD EPYC).", "Together these used 53 vCPU-minutes."]}}